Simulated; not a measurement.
{"film": "amorphous ZrO₂", "guest": "Pb", "method": "Plane-wave PAW DFT in our DFT code, at Γ, in fixed periodic cells with one added atom of the guest. Many starts were proposed by a learned potential, and r²SCAN found every structure here, with a cutoff of 330 eV, coarse grids and a held total spin. Energies are single points at those structures, with a free spin and the program's search for lower electronic states, in r²SCAN, r²SCAN+rVV10 and PBEsol at 570 eV, and in HSE06 and DD-PBE0 at 510 eV. (The cutoffs are smooth, and the program's warnings quote their upper ends, 10% higher.) Another method may prefer another site, spin or path than r²SCAN's. DD-PBE0 is PBE0 with 1/ε∞ of exact exchange, here 0.22. A full shell with a wide gap was tested for a magnetic state only in r²SCAN. There is no spin–orbit coupling, and no thermal or zero-point term. A cell's highest filled and lowest empty Kohn–Sham levels are given where they lie at the guest, shifted for its images, which can put them outside the gap.", "cells": "The film is modelled by 6 periodic cells, with no surface, which were chosen from 12 for a low energy and a wide gap. First the learned potential PET-MAD-S 1.6 quenched them from the melt at a median rate of about 70 K/ps, with springs to keep hot anions from pairing. r²SCAN, in an earlier build of our DFT code, then aged each by keeping whichever of over 100 local disturbances lowered it, and r²SCAN+rVV10 relaxed it to zero stress. This record uses 3 of them.", "check_against_measurements": "We found no measured energy of solution or charge level to check these against. Ten ions' bonds in silica, two silicate glasses and As₂Se₃ were a mean of 3.7% from those in X-ray absorption, and mostly too long, which missed our mark of 3%. The measured ions have compensating charges nearby, which these lack, and six are in a glass of another composition.", "known_errors": "Cells scatter by a median 0.14 eV, and in 10 trials another seed's first search moved the stablest energy by a mean of 0.15 eV (each about 6% of a typical one), and at worst by 0.65 eV. In cells four times as large, 9 energies at charge +1 moved by a mean of 0.02 eV (about 1%), 16 at +2 by 0.10 eV (2%), and 10 at higher charges by 0.25 eV (5%), and at worst by 0.53 eV. About a tenth of charged sites have a potential that is centred away from the guest, and can be further off. VASP's r²SCAN, at the same structures, differed from 21 energies of solution by a mean of 0.04 eV (1.5%). A search twice as hard found a site over 0.1 eV lower for 16 of 81 charges, and ended that much higher for 3. Real films have rarer and deeper sites, and other defects, than a few small cells do, and their density may differ.", "film_alone": {"atoms_in_a_cell": {"O": 72, "Zr": 36}, "density_g_per_cm3": 5.51, "r²SCAN_permittivity_at_Γ_as_a_median_of_three_cells": {"static": 21.48, "optical": 4.61}, "gap_at_Γ_eV": {"r²SCAN": 4.1, "r²SCAN+rVV10": 4.09, "PBEsol": 3.59, "HSE06": 5.17, "DD-PBE0": 5.66}}, "definitions": "An energy of solution is that of moving one atom from its own crystal (fcc Pb, relaxed in each semilocal method on a dense mesh), or from the vacuum, to the lowest site found in a cell. Any electrons go to or from the middle of that method's gap. A real contact sets another Fermi level, and each eV higher adds the charge × 1 eV, so a negative energy needn't mean that the metal dissolves. A charge is the whole cell's, and needn't be the guest's oxidation state. Its images are corrected by Kumagai and Oba's scheme. Charges from 0 to +4 were tried. A learned potential relaxed over 100 starts in a cell, in its voids and its bonds, and at each charge r²SCAN relaxed the lowest few and some others. In cell 1 r²SCAN also started from low sites found there for Ru, Y and Au. In cell 2 r²SCAN also started from low sites found there for Sc, Ca and Nb. In cell 3 r²SCAN also started from low sites found there for Cr, Ba and La. The guest replaces no atom, so a slow reaction with the film could end lower. A charge has values only if r²SCAN leaves no loose electron, hole or spin in the film in at least half of the cells, though the film's own bonds may take up or give a pair of electrons. A level under 0 or over the gap lies in a band. Two of the film's atoms count as bonded up to 0.33 Å over their covalent radii's sum, unless both are Si, Ge, B or P and they share two or more N, O or C neighbours. A bond is listed as broken or made only if their distance also changes by over 0.5 Å, and a metal's contacts with metals, Si or Ge aren't listed.", "stablest_charge_at_mid-gap": {"r²SCAN": "+2", "r²SCAN+rVV10": "+2", "PBEsol": "+2", "HSE06": "+2", "DD-PBE0": "+2"}, "its_mean_energy_of_solution_eV": {"from_its_crystal": {"r²SCAN": -0.48, "r²SCAN+rVV10": -0.79, "PBEsol": -0.56}, "from_the_free_atom": {"r²SCAN": -3.29, "r²SCAN+rVV10": -3.89, "PBEsol": -3.91, "HSE06": -3.28, "DD-PBE0": -3.26}}, "references'_moments_μB": {"the_free_atom": 2.0}, "mean_charge_levels_over_the_valence_edge_eV": {"r²SCAN": {"+4/+2": 0.75}, "r²SCAN+rVV10": {"+4/+2": 0.74}, "PBEsol": {"+4/+2": 0.53}, "HSE06": {"+4/+2": 1.42}, "DD-PBE0": {"+4/+2": 1.64}}, "methods_agree_on": {"the_stablest_charge": true, "the_sign_from_its_crystal": true, "the_sign_from_the_free_atom": true}, "by_charge": {"+2": {"mean_from_its_crystal_eV": {"r²SCAN": -0.48, "r²SCAN+rVV10": -0.79, "PBEsol": -0.56}, "mean_from_the_free_atom_eV": {"r²SCAN": -3.29, "r²SCAN+rVV10": -3.89, "PBEsol": -3.91, "HSE06": -3.28, "DD-PBE0": -3.26}, "r²SCAN_lowest_sites": {"cell 1": {"from_its_crystal_eV": 0.87, "charge_correction_in_that_eV": 0.2, "film's_bonds_changed": {"broken": {"Zr–O": 5}, "made": {"Zr–O": 5}}, "neighbours_Å": "O 2.38, O 2.42, O 2.42, O 2.48, O 2.52, O 2.56", "guest's_Bader_charge_e": 1.41, "cell's_moment_μB": 0, "highest_filled_level": {"over_the_film's_valence_edge_eV": 0.55, "share_on_the_guest": 0.24}, "atoms_within_3.6_Å_of_the_guest_xyz": "O 1.19 -1.61 1.29; O -1.27 1.83 -0.94; O 1.43 1.17 1.56; O -0.60 -0.29 -2.39; O -1.85 -1.70 0.03; O -1.85 0.57 1.67; O 1.86 1.54 -1.36; O 2.58 -1.18 -1.38; O 0.27 -2.79 -1.57; Zr 1.31 0.47 -3.01; Zr -0.39 -3.32 0.36; Zr 1.57 -0.34 2.96; Zr 0.43 3.12 -1.24; Zr -2.42 2.41 0.69; Zr -2.59 0.49 -2.31"}, "cell 2": {"from_its_crystal_eV": -0.89, "charge_correction_in_that_eV": 0.33, "film's_bonds_changed": {"broken": {"Zr–O": 8}, "made": {"Zr–O": 9}}, "neighbours_Å": "O 2.36, O 2.42, O 2.42, O 2.44", "guest's_Bader_charge_e": 1.42, "cell's_moment_μB": 0, "atoms_within_3.6_Å_of_the_guest_xyz": "O 2.23 0.35 0.69; O -1.28 1.90 0.78; O 0.89 2.12 -0.76; O 0.20 -0.19 2.42; O -1.90 -1.96 -0.94; O -1.32 0.80 -2.68; O 1.61 0.67 -2.87; O -2.61 -0.43 2.07; O 1.33 -2.46 -1.91; Zr 1.74 0.99 2.76; Zr -0.72 3.31 -0.59; O 0.18 -3.45 0.06; O -3.44 0.15 -0.44; Zr 2.93 2.01 -0.43"}, "cell 3": {"from_its_crystal_eV": -1.41, "charge_correction_in_that_eV": 0.33, "film's_bonds_changed": {"broken": {"Zr–O": 53}, "made": {"Zr–O": 61}}, "neighbours_Å": "O 2.40, O 2.41, O 2.55, O 2.57, O 2.66", "guest's_Bader_charge_e": 1.5, "cell's_moment_μB": 0, "highest_filled_level": {"over_the_film's_valence_edge_eV": 0.03, "share_on_the_guest": 0.2}, "atoms_within_3.6_Å_of_the_guest_xyz": "O -2.03 1.23 -0.34; O 0.00 -2.19 -1.00; O 1.88 1.59 -0.65; O -0.45 0.94 -2.35; O -0.26 -0.54 2.59; O 2.34 0.36 1.63; O 3.10 -1.52 -0.61; O 1.97 -2.67 1.39"}}}, "+3": {"mean_from_its_crystal_eV": {"r²SCAN": 1.01, "r²SCAN+rVV10": 0.69, "PBEsol": 0.82}, "mean_from_the_free_atom_eV": {"r²SCAN": -1.81, "r²SCAN+rVV10": -2.41, "PBEsol": -2.53, "HSE06": -1.9, "DD-PBE0": -1.86}, "r²SCAN_lowest_sites": {"cell 1": {"from_its_crystal_eV": 2.05, "charge_correction_in_that_eV": 0.52, "film's_bonds_changed": {"broken": {"Zr–O": 5}, "made": {"Zr–O": 5}}, "neighbours_Å": "O 2.25, O 2.26, O 2.34, O 2.38, O 2.38, O 2.44", "guest's_Bader_charge_e": 1.72, "cell's_moment_μB": 1.0, "guest's_Hirshfeld_moment_μB": 0.27, "highest_filled_level": {"over_the_film's_valence_edge_eV": 0.65, "share_on_the_guest": 0.27}, "lowest_empty_level": {"over_the_film's_valence_edge_eV": 1.19, "share_on_the_guest": 0.27}, "atoms_within_3.6_Å_of_the_guest_xyz": "O -1.12 1.73 -0.90; O 1.15 -1.58 1.13; O 1.41 1.13 1.47; O -1.70 -1.66 0.01; O -0.48 -0.34 -2.31; O -1.73 0.55 1.64; O 1.93 1.51 -1.39; O 2.65 -1.19 -1.45; O 0.36 -2.84 -1.65; Zr -0.29 -3.33 0.31; Zr 1.61 -0.35 2.94; Zr 1.41 0.45 -3.04; Zr 0.52 3.12 -1.28; Zr -2.35 2.43 0.67; Zr -2.50 0.47 -2.34; Zr -2.73 -1.33 1.89"}, "cell 2": {"from_its_crystal_eV": 0.7, "charge_correction_in_that_eV": 0.51, "film's_bonds_changed": {"broken": {"Zr–O": 4}, "made": {"Zr–O": 5}}, "neighbours_Å": "O 2.30, O 2.30, O 2.36, O 2.40, O 2.41, O 2.44", "guest's_Bader_charge_e": 1.73, "cell's_moment_μB": 1.0, "guest's_Hirshfeld_moment_μB": 0.26, "highest_filled_level": {"over_the_film's_valence_edge_eV": 0.64, "share_on_the_guest": 0.26}, "lowest_empty_level": {"over_the_film's_valence_edge_eV": 1.19, "share_on_the_guest": 0.27}, "atoms_within_3.6_Å_of_the_guest_xyz": "O 1.12 -1.39 -1.44; O 0.81 2.06 -0.64; O 2.21 0.36 0.73; O -1.43 1.78 0.75; O -1.75 -1.41 -0.87; O 0.16 -0.26 2.42; O -1.39 0.79 -2.61; O -0.08 -3.31 0.14; Zr 1.68 0.96 2.79; Zr -0.83 3.25 -0.59; O -2.75 -0.49 2.04; O 1.55 0.88 -2.97; Zr 1.80 -3.01 -0.33; Zr 2.84 2.05 -0.41; O 2.46 -2.17 1.45"}, "cell 3": {"from_its_crystal_eV": 0.27, "charge_correction_in_that_eV": 0.66, "film's_bonds_changed": {"broken": {"Zr–O": 53}, "made": {"Zr–O": 61}}, "neighbours_Å": "O 2.27, O 2.27, O 2.39, O 2.44, O 2.64", "guest's_Bader_charge_e": 1.71, "cell's_moment_μB": 1.0, "guest's_Hirshfeld_moment_μB": 0.23, "highest_filled_level": {"over_the_film's_valence_edge_eV": -0.08, "share_on_the_guest": 0.23}, "lowest_empty_level": {"over_the_film's_valence_edge_eV": 0.54, "share_on_the_guest": 0.25}, "atoms_within_3.6_Å_of_the_guest_xyz": "O -1.92 1.20 -0.20; O 0.07 -2.10 -0.87; O 1.82 1.46 -0.54; O -0.41 0.87 -2.24; O -0.19 -0.54 2.58; O 2.44 0.33 1.71; Zr 1.31 2.51 -2.19; O 3.17 -1.59 -0.51"}}}, "+4": {"mean_from_its_crystal_eV": {"r²SCAN": 2.13, "r²SCAN+rVV10": 1.81, "PBEsol": 1.97}, "mean_from_the_free_atom_eV": {"r²SCAN": -0.68, "r²SCAN+rVV10": -1.29, "PBEsol": -1.38, "HSE06": -0.95, "DD-PBE0": -0.89}, "r²SCAN_lowest_sites": {"cell 1": {"from_its_crystal_eV": 2.97, "charge_correction_in_that_eV": 0.98, "film's_bonds_changed": {"broken": {"Zr–O": 5}, "made": {"Zr–O": 5}}, "neighbours_Å": "O 2.09, O 2.11, O 2.23, O 2.24, O 2.28, O 2.31", "guest's_Bader_charge_e": 2.14, "cell's_moment_μB": 0, "lowest_empty_level": {"over_the_film's_valence_edge_eV": 1.63, "share_on_the_guest": 0.29}, "atoms_within_3.6_Å_of_the_guest_xyz": "O -0.94 1.66 -0.85; O 1.14 -1.52 0.93; O 1.40 1.10 1.34; O -1.56 -1.60 -0.04; O -0.33 -0.37 -2.22; O -1.59 0.53 1.59; O 2.03 1.51 -1.43; Zr -0.20 -3.34 0.22; Zr 1.68 -0.35 2.89; O 2.74 -1.18 -1.54; O 0.46 -2.89 -1.74; Zr -2.26 2.47 0.63; Zr -2.39 0.47 -2.40; Zr 0.63 3.13 -1.35; Zr 1.53 0.45 -3.09; Zr -2.65 -1.34 1.85"}, "cell 2": {"from_its_crystal_eV": 1.53, "charge_correction_in_that_eV": 0.96, "film's_bonds_changed": {"broken": {"Zr–O": 4}, "made": {"Zr–O": 5}}, "neighbours_Å": "O 2.11, O 2.20, O 2.21, O 2.24, O 2.26, O 2.31", "guest's_Bader_charge_e": 2.15, "cell's_moment_μB": 0, "lowest_empty_level": {"over_the_film's_valence_edge_eV": 1.87, "share_on_the_guest": 0.28}, "atoms_within_3.6_Å_of_the_guest_xyz": "O 0.94 -1.38 -1.30; O 0.79 1.95 -0.65; O -1.42 1.56 0.64; O 0.11 -0.30 2.22; O -1.68 -1.31 -0.74; O 2.18 0.32 0.69; O -1.38 0.81 -2.57; Zr 1.67 0.91 2.74; O -0.08 -3.35 0.20; Zr -0.84 3.21 -0.63; O 1.58 0.86 -2.98; Zr 2.86 2.01 -0.43; O -2.82 -0.54 2.07; Zr 1.81 -3.10 -0.27"}, "cell 3": {"from_its_crystal_eV": 1.9, "charge_correction_in_that_eV": 1.16, "film's_bonds_changed": {"broken": {"Zr–O": 53}, "made": {"Zr–O": 60}}, "neighbours_Å": "O 2.12, O 2.14, O 2.20, O 2.38, O 2.43", "guest's_Bader_charge_e": 2.07, "cell's_moment_μB": 0, "lowest_empty_level": {"over_the_film's_valence_edge_eV": 0.84, "share_on_the_guest": 0.28}, "atoms_within_3.6_Å_of_the_guest_xyz": "O 0.13 -1.96 -0.80; O -1.79 1.17 -0.15; O 1.68 1.34 -0.49; O -0.10 -0.48 2.33; O -0.41 0.83 -2.25; O 2.54 0.33 1.70; Zr 1.35 2.47 -2.19; O -3.14 -1.03 -1.38"}}}}, "charges_with_no_value": {"0": "In r²SCAN an electron lies in the film, away from the guest, in most or all of the cells.", "+1": "In r²SCAN an electron lies in the film, away from the guest, in most or all of the cells."}, "doubts": ["Some of these results are doubtful; see the notes after them."], "notes_on_the_results": {"doubts": ["At charge +3 in cell 3, the program questions the state or energy in r²SCAN, r²SCAN+rVV10, PBEsol, HSE06 and DD-PBE0 (unconfirmed_state).", "At charge +3, the cells' sites rank quite differently in HSE06 than in r²SCAN, so the mean there is probably too high, and its levels unsure.", "At charge +4, the cells' sites rank quite differently in HSE06 than in r²SCAN, so the mean there is probably too high, and its levels unsure."]}, "run_times": ["the guest's starting places, by geometry alone, 3 runs: 5 to 8 s each on 4 vCPUs (AMD EPYC 9755).", "relaxations with a learned potential, and not DFT, 30 runs (109 atoms): 3 to 21 s each on one shared H100.", "relaxations at each charge, in r²SCAN at the searches' cutoff, in our DFT code, 3 runs (109 atoms): 94 to 122 s each on one H100.", "relaxations at each charge, in r²SCAN at the searches' cutoff, in our DFT code, 18 runs (109 atoms): 217 to 1,408 s each on 4 vCPUs (AMD EPYC 9755).", "relaxations of the film with the guest taken out, in r²SCAN at the searches' cutoff, in our DFT code, 10 runs (108 atoms): 152 to 653 s each on 4 vCPUs (AMD EPYC 9755).", "single points in r²SCAN, with the search for lower states, in our DFT code, 10 runs (108 atoms): 87 to 619 s each on 8 vCPUs (AMD EPYC 9755).", "single points in r²SCAN, then r²SCAN+rVV10, then PBEsol, with the search for lower states, in our DFT code, 18 runs (108 to 109 atoms): 92 to 692 s each on 8 vCPUs (AMD EPYC, AMD EPYC 9755).", "single points in HSE06, then DD-PBE0, with the search for lower states, in our DFT code, 3 runs (108 atoms): 14 to 18 s each on one H200.", "single points in HSE06, then DD-PBE0, with the search for lower states, in our DFT code, 15 runs (109 atoms): 16 to 67 s each on one H100.", "the free atom in r²SCAN, in our DFT code (1 atoms): 520 s on 8 vCPUs (AMD EPYC).", "the free atom in r²SCAN+rVV10, in our DFT code (1 atoms): 533 s on 8 vCPUs (AMD EPYC).", "the free atom in PBEsol, in our DFT code (1 atoms): 472 s on 8 vCPUs (AMD EPYC).", "the free atom in HSE06, in our DFT code (1 atoms): 110 s on 8 vCPUs (AMD EPYC).", "the free atom in DD-PBE0, in our DFT code (1 atoms): 97 s on 8 vCPUs (AMD EPYC 9755).", "the guest's own crystal, relaxed in r²SCAN, in our DFT code (1 atoms): 16 s on 8 vCPUs (AMD EPYC).", "the guest's own crystal, relaxed in r²SCAN+rVV10, in our DFT code (1 atoms): 16 s on 8 vCPUs (AMD EPYC).", "the guest's own crystal, relaxed in PBEsol, in our DFT code (1 atoms): 12 s on 8 vCPUs (AMD EPYC)."]}